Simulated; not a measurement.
{"material": "amorphous SiO₂/largely crystalline HfO₂ with an oxide layer of 50% Ce and 50% Sr", "family": "dipole layers between amorphous silica and largely crystalline hafnia", "design": {"dopant": "Sr", "codopant": "Ce", "share": 50}, "added_cations_1e14_per_cm2": {"Ce": 3.63, "Sr": 3.63}, "method": "Learned potentials made this structure. NEP89 quenched the two films, and PET-MAD relaxed them, and then, with every mass set to 25 u, melted the middle of the stack at 5000 K, held it at 3200 K for 4.5 ps, cooled it to 1400 K in 9 ps and then to 100 K, and relaxed it. r²SCAN at 500 eV (PAW, Γ point, dipole correction) then relaxed it for up to 12 steps, towards 0.12 eV/Å. Atoms tagged 0 stayed where the potentials put them, and those tagged 2 moved as one body. The undoped stacks' and crystalline oxides' values were calculated beforehand in the DFT code, with the same PAW files. A threshold shift is the vacuum step of a blank, which is the same stack with a layer of HfO₂, less this stack's.", "check_against_measurements": "This method missed its check: for six elements, differences between mean shifts were 0.32 V off, where 0.25 was allowed and predicting no change gives 0.44. That supports a large change's direction, and not its size. The other quantities are unchecked. No measured shift was compared for Ce. Measured with Sr alone, in other stacks: the most negative of five caps of unknown dose (Kirsch et al., Applied Physics Letters, 2008), whose shifts were 0.25 to 0.6 V in size (Sivasubramani et al., VLSI Symposium 2007).", "limits": "There is no silicon channel, gate metal or fixed charge, and the layer was put at the interface by hand. The potentials have no explicit long-range electrostatics. PET-MAD's energies favour large dipoles more than r²SCAN's do, so it probably exaggerates differences between layers. The slab's free faces can set its gap. The melt's height is fixed by an assumed volume for each oxide, which the added thickness mostly repeats.", "note": "This is one small glass. Its step scatters from glass to glass by 0.6 to 1.2 V, depending on the layer, so only the mean of many is a prediction. A state's shares are as the DFT code divides it among the atoms, and another division would give other shares.", "zero_of_the_shifts": "The blank only adds HfO₂ to HfO₂, which should shift nothing, yet its vacuum step lies 0.26 ± 0.05 V from that of the stack with no layer, for an unknown cause. So the zero of these shifts is unsure by about that much, and those from the blank were mostly more negative than the measured ones.", "threshold_shift_of_all_cells_V": {"mean": -0.709, "standard_error": 0.071, "cells": 123, "mean_from_the_stack_with_no_layer": -0.44}, "r2SCAN": {"vacuum_step_hafnia_less_silica_eV": -0.771, "slab_gap_eV": 1.774, "highest_filled_state_shares": {"Si": 0.0, "O": 0.78, "Hf": 0.02, "Sr": 0.01, "Ce": 0.19}, "lowest_empty_state_shares": {"Si": 0.0, "O": 0.04, "Hf": 0.0, "Sr": 0.0, "Ce": 0.96}, "threshold_shift_V": -0.757, "largest_force_left_eV_per_angstrom": 0.108, "dopants": {"Ce": {"effective_coordination_number": 4.14, "oxygen_bond_angstrom": 2.173, "share_of_its_oxygens_on_Si": 0.29, "share_of_its_oxygens_on_Hf": 0.43}, "Sr": {"effective_coordination_number": 5.28, "oxygen_bond_angstrom": 2.524, "share_of_its_oxygens_on_Si": 0.65, "share_of_its_oxygens_on_Hf": 0.15}}, "Si_O_Si_bridges": 43, "oxygens_on_one_Si": 10, "O_O_bonds": 0}, "structure_from_the_learned_potentials": {"cell_angstrom": [10.5, 10.5, 29.0], "elements": "Si O O O O O O O O O Si O Si O O Si Si Si O O O O Si O O O O O Si O O Si O O O Si Si O O O O O O O O Si O Si O O Si Si Si O Si Si Si Si O O Si O O Si O O O Si O O Si O O O Hf Hf Hf O O Hf Hf O O O O Hf O O O Hf O O Hf O O O Hf O O Hf Hf Hf O Hf O O O O Hf O Hf O O O Hf Hf O O O O Hf O Hf O Hf O O O O Hf O O O O O O O Hf O O O O Hf Hf O O Sr Sr Ce O Ce Sr Ce O O O Sr O O O O O O Ce", "tags": "10111111100010110000100100100100111111000100100010111111100011001100011121121111111122221112121212122121122122222111212221212212122211211121122211111111111111111111", "positions_angstrom": [[6.866, 4.238, 11.207], [1.604, 3.578, 8.467], [9.058, 1.678, 9.284], [9.976, 3.886, 10.119], [7.616, 5.543, 11.803], [8.16, 9.732, 9.702], [7.182, 0.19, 12.022], [6.286, 4.554, 9.722], [5.619, 9.205, 10.357], [5.848, 6.997, 8.829], [1.526, 3.075, 6.934], [8.261, 9.441, 5.202], [9.229, 2.545, 10.594], [1.726, 1.472, 6.868], [9.929, 6.736, 11.653], [0.82, 7.036, 10.799], [8.939, 3.014, 5.848], [4.393, 4.19, 6.876], [9.164, 0.213, 7.325], [5.529, 4.785, 5.817], [4.285, 0.908, 10.532], [5.599, 0.946, 6.031], [9.341, 0.075, 5.708], [9.338, 0.796, 18.279], [7.541, 5.536, 7.387], [2.897, 3.779, 6.27], [3.322, 3.872, 13.027], [0.413, 10.182, 5.446], [8.28, 0.438, 8.646], [1.908, 7.101, 11.944], [4.138, 5.215, 8.108], [7.196, 8.347, 5.835], [1.019, 5.926, 9.618], [7.646, 8.168, 11.687], [1.187, 0.343, 10.148], [0.883, 0.736, 11.71], [1.572, 9.466, 9.336], [5.63, 3.883, 12.194], [1.435, 9.415, 7.686], [3.192, 10.084, 5.798], [8.231, 4.339, 5.145], [9.989, 1.627, 11.689], [5.116, 2.912, 7.571], [6.744, 0.899, 8.361], [8.391, 6.762, 9.569], [7.1, 5.345, 5.827], [7.702, 2.66, 6.872], [7.386, 6.855, 8.33], [3.092, 9.107, 9.848], [7.171, 6.848, 5.147], [0.994, 4.329, 9.747], [5.08, 5.618, 9.371], [1.814, 3.418, 12.534], [7.826, 2.966, 11.258], [4.411, 10.124, 9.65], [8.393, 6.815, 11.183], [7.107, 9.528, 10.93], [1.708, 10.411, 6.43], [7.702, 8.119, 7.364], [9.097, 1.572, 5.057], [5.791, 9.21, 15.142], [4.543, 6.165, 13.368], [4.488, 10.1, 8.027], [6.295, 1.896, 7.169], [0.564, 8.371, 9.926], [1.973, 1.78, 12.34], [5.653, 8.899, 5.852], [4.717, 10.113, 6.418], [10.487, 3.394, 6.359], [1.884, 3.942, 11.01], [4.388, 4.976, 12.384], [4.281, 5.689, 10.808], [4.829, 6.0, 23.943], [3.846, 5.99, 20.207], [5.268, 6.027, 18.755], [6.268, 9.503, 22.416], [0.03, 2.49, 18.544], [6.65, 7.676, 18.247], [1.348, 4.339, 18.287], [7.882, 0.779, 19.795], [2.614, 7.707, 19.772], [2.69, 1.619, 14.957], [9.633, 1.288, 14.619], [6.573, 6.027, 20.311], [2.387, 6.002, 23.892], [1.017, 2.502, 22.411], [10.079, 9.501, 23.943], [5.153, 0.752, 22.125], [3.797, 9.716, 19.633], [5.381, 2.665, 18.371], [9.236, 7.854, 18.175], [10.402, 7.752, 22.128], [5.366, 9.34, 18.418], [5.154, 7.75, 22.13], [1.321, 5.99, 20.251], [10.403, 4.252, 22.127], [0.006, 9.501, 18.52], [2.387, 2.502, 23.884], [5.043, 9.681, 16.508], [8.933, 4.25, 23.52], [6.27, 2.501, 22.421], [7.978, 4.211, 19.784], [10.079, 6.001, 23.943], [7.964, 7.77, 19.841], [3.767, 2.353, 19.569], [5.153, 4.25, 22.129], [2.429, 0.749, 21.929], [9.06, 2.499, 20.079], [1.018, 6.002, 22.417], [2.387, 9.505, 23.89], [3.681, 4.249, 23.517], [7.638, 2.504, 23.899], [7.681, 4.247, 21.936], [10.467, 9.486, 16.433], [2.649, 4.328, 19.808], [10.453, 5.975, 18.257], [7.681, 0.757, 21.936], [1.286, 2.512, 20.235], [7.68, 7.751, 21.935], [4.828, 9.5, 23.94], [3.681, 0.75, 23.515], [6.547, 2.574, 20.26], [6.267, 6.0, 22.419], [6.325, 0.789, 18.404], [3.682, 7.75, 23.518], [7.638, 9.505, 23.89], [6.542, 9.425, 20.238], [2.431, 4.253, 21.93], [1.297, 9.479, 20.266], [8.932, 7.751, 23.519], [10.081, 2.5, 23.94], [10.402, 0.751, 22.125], [4.021, 4.486, 18.199], [0.679, 4.007, 13.474], [4.828, 2.499, 23.943], [1.445, 0.626, 18.201], [9.054, 9.518, 20.03], [2.56, 0.746, 19.861], [7.638, 6.002, 23.892], [9.308, 4.071, 18.1], [9.092, 5.977, 19.817], [2.43, 7.751, 21.934], [1.018, 9.502, 22.415], [8.933, 0.751, 23.519], [0.68, 2.546, 16.544], [9.765, 6.077, 16.275], [9.551, 3.684, 15.304], [4.077, 8.085, 12.158], [8.371, 7.856, 16.038], [6.576, 4.351, 18.283], [2.896, 3.692, 16.124], [0.791, 6.614, 14.063], [1.113, 0.596, 15.587], [4.684, 2.567, 16.542], [0.624, 10.078, 12.79], [4.923, 9.592, 13.847], [4.631, 1.393, 12.858], [6.336, 7.665, 15.376], [1.241, 7.69, 18.314], [9.301, 8.196, 14.198], [2.115, 5.359, 15.671], [4.103, 7.631, 18.33], [7.322, 9.916, 15.109], [8.852, 10.248, 13.527]]}, "structure_after_r2SCAN": {"cell_angstrom": [10.5, 10.5, 29.0], "elements": "Si O O O O O O O O O Si O Si O O Si Si Si O O O O Si O O O O O Si O O Si O O O Si Si O O O O O O O O Si O Si O O Si Si Si O Si Si Si Si O O Si O O Si O O O Si O O Si O O O Hf Hf Hf O O Hf Hf O O O O Hf O O O Hf O O Hf O O O Hf O O Hf Hf Hf O Hf O O O O Hf O Hf O O O Hf Hf O O O O Hf O Hf O Hf O O O O Hf O O O O O O O Hf O O O O Hf Hf O O Sr Sr Ce O Ce Sr Ce O O O Sr O O O O O O Ce", "tags": "10111111100010110000100100100100111111000100100010111111100011001100011121121111111122221112121212122121122122222111212221212212122211211121122211111111111111111111", "positions_angstrom": [[6.909, 4.255, 11.184], [1.604, 3.578, 8.467], [9.048, 1.696, 9.264], [10.0, 3.912, 10.092], [7.644, 5.568, 11.779], [8.192, 9.718, 9.678], [7.246, 0.237, 11.952], [6.314, 4.55, 9.7], [5.65, 9.221, 10.328], [5.848, 6.997, 8.829], [1.526, 3.075, 6.934], [8.261, 9.441, 5.202], [9.263, 2.565, 10.563], [1.726, 1.472, 6.868], [9.964, 6.744, 11.615], [0.844, 7.065, 10.763], [8.939, 3.014, 5.848], [4.393, 4.19, 6.876], [9.164, 0.213, 7.325], [5.529, 4.785, 5.817], [4.304, 0.918, 10.534], [5.599, 0.946, 6.031], [9.341, 0.075, 5.708], [9.592, 0.872, 18.043], [7.541, 5.536, 7.387], [2.897, 3.779, 6.27], [3.381, 3.969, 13.002], [0.413, 10.182, 5.446], [8.28, 0.438, 8.646], [1.964, 7.105, 11.876], [4.138, 5.215, 8.108], [7.196, 8.347, 5.835], [1.009, 5.979, 9.548], [7.677, 8.189, 11.667], [1.257, 0.409, 10.088], [0.99, 0.82, 11.649], [1.598, 9.496, 9.328], [5.69, 3.909, 12.19], [1.435, 9.415, 7.686], [3.192, 10.084, 5.798], [8.231, 4.339, 5.145], [10.056, 1.647, 11.633], [5.116, 2.912, 7.571], [6.744, 0.899, 8.361], [8.407, 6.772, 9.552], [7.1, 5.345, 5.827], [7.702, 2.66, 6.872], [7.386, 6.855, 8.33], [3.11, 9.117, 9.84], [7.171, 6.848, 5.147], [1.007, 4.384, 9.717], [5.098, 5.611, 9.359], [1.883, 3.517, 12.5], [7.878, 2.991, 11.257], [4.429, 10.137, 9.648], [8.428, 6.837, 11.165], [7.132, 9.543, 10.907], [1.708, 10.411, 6.43], [7.702, 8.119, 7.364], [9.097, 1.572, 5.057], [5.988, 9.249, 14.978], [4.7, 6.232, 13.323], [4.488, 10.1, 8.027], [6.295, 1.896, 7.169], [0.573, 8.436, 9.95], [2.044, 1.894, 12.262], [5.653, 8.899, 5.852], [4.717, 10.113, 6.418], [10.487, 3.394, 6.359], [1.912, 4.066, 10.987], [4.476, 5.033, 12.371], [4.321, 5.697, 10.794], [5.126, 6.07, 23.709], [4.123, 6.057, 19.976], [5.537, 6.093, 18.523], [6.565, 9.573, 22.182], [0.298, 2.548, 18.349], [6.939, 7.766, 18.016], [1.629, 4.38, 18.063], [8.148, 0.855, 19.558], [2.9, 7.785, 19.534], [2.911, 1.678, 14.811], [9.734, 1.347, 14.488], [6.851, 6.097, 20.072], [2.684, 6.072, 23.658], [1.314, 2.572, 22.177], [10.377, 9.572, 23.709], [5.45, 0.823, 21.891], [4.065, 9.78, 19.418], [5.67, 2.739, 18.061], [9.53, 7.893, 17.995], [10.699, 7.822, 21.894], [5.635, 9.415, 18.218], [5.451, 7.821, 21.896], [1.599, 6.054, 19.996], [10.7, 4.323, 21.893], [0.271, 9.568, 18.302], [2.684, 2.573, 23.65], [5.234, 9.735, 16.326], [9.23, 4.321, 23.286], [6.568, 2.572, 22.187], [8.243, 4.276, 19.56], [10.377, 6.072, 23.709], [8.239, 7.838, 19.623], [4.028, 2.38, 19.218], [5.45, 4.321, 21.895], [2.726, 0.82, 21.695], [9.344, 2.565, 19.869], [1.316, 6.073, 22.183], [2.684, 9.576, 23.656], [3.978, 4.32, 23.283], [7.935, 2.575, 23.665], [7.978, 4.318, 21.702], [10.664, 9.521, 16.216], [2.939, 4.384, 19.572], [10.736, 6.045, 18.094], [7.978, 0.827, 21.702], [1.582, 2.579, 20.017], [7.977, 7.822, 21.701], [5.125, 9.571, 23.706], [3.978, 0.82, 23.28], [6.822, 2.652, 20.007], [6.564, 6.071, 22.185], [6.605, 0.852, 18.155], [3.979, 7.82, 23.284], [7.935, 9.575, 23.656], [6.823, 9.503, 20.014], [2.728, 4.324, 21.696], [1.571, 9.545, 20.03], [9.23, 7.821, 23.285], [10.378, 2.571, 23.706], [10.699, 0.821, 21.891], [4.305, 4.542, 17.986], [0.759, 4.079, 13.467], [5.126, 2.569, 23.709], [1.683, 0.71, 17.972], [9.328, 9.597, 19.799], [2.828, 0.812, 19.622], [7.935, 6.073, 23.658], [9.583, 4.144, 17.907], [9.37, 6.037, 19.631], [2.728, 7.822, 21.7], [1.315, 9.572, 22.181], [9.231, 0.822, 23.285], [0.867, 2.633, 16.326], [10.004, 6.13, 16.104], [9.565, 3.708, 15.261], [4.119, 8.115, 12.114], [8.599, 7.902, 15.9], [6.871, 4.431, 18.026], [3.087, 3.763, 15.949], [0.971, 6.629, 14.045], [1.249, 0.694, 15.358], [5.058, 2.741, 16.218], [0.809, 10.164, 12.745], [5.102, 9.62, 13.693], [4.724, 1.437, 12.864], [6.56, 7.718, 15.189], [1.53, 7.765, 18.08], [9.456, 8.235, 14.034], [2.516, 5.524, 15.518], [4.389, 7.7, 18.115], [7.497, 9.994, 14.971], [8.978, 10.287, 13.394]]}, "run_times": ["melt and quench of 2 cells with the learned potential PET-MAD, 64 runs (164 atoms): 2,319 to 6,924 s each on 4 vCPUs (AMD EPYC, Intel Xeon).", "r²SCAN relaxation, 128 runs (164 atoms): 512 to 8,379 s each on 16 vCPUs (AMD EPYC, Intel Xeon).", "HSE06 single point, 4 runs (164 atoms): 915 to 1,430 s each on 16 vCPUs (Intel Xeon)."]}